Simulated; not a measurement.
{"formula": "CmO2", "space_group": "Fm-3m", "property": "magnetic ordering temperature, exchange couplings and magnons", "method": {"name": "r²SCAN linear response, with a classical Monte Carlo", "program": "The DFT code and UppASD 6.0.2", "known_error": "Our tests had too few crystals with such spins to give its error, but a weak ferromagnet's temperature can be over ten times too high."}, "notes": ["These values belong to the calculated collinear order, which may well not be the real one, and another order would have others.", "The spins are turned slightly, with all the electrons free to relax, and the energy is mapped on E = −Σ J e·e over pairs of unit vectors, so a positive J favours parallel spins.", "The response is on a k-mesh of 2,197 points, with 42 empty bands and a smearing of 0.1 eV.", "The Curie–Weiss temperature is much rougher than an ordering temperature, and can have the wrong sign where couplings compete.", "The remaining notes are on the crystal's structure and ground state.", "Nearly all the compounds of Cm from which the hull is built are copies of like elements' compounds, so a missing competing phase is likelier than usual.", "A partly filled 5f shell has several states in r²SCAN, and a calculation can end in one that is up to 0.1 eV per atom above the lowest, with another gap and another ranking of the magnetic orders.", "The ground state's moments on curium are the spins alone, without the orbital moments that spin–orbit coupling brings. The real moments on curium, and their order, may be quite different, or they may vanish.", "r²SCAN can choose the wrong magnetic order in a metal."], "caution": "Some of these results are doubtful; see the notes after them.", "values": {"curie_temperature_K": null}, "structure": {"cell": {"a": 5.42}, "sites": [["Cm", "4a", 0, 0, 0], ["O", "8c", 0.25, 0.25, 0.25]], "relaxed_in": "r²SCAN", "starting_structure": "a measured one from the Crystallography Open Database"}, "ground_state": {"method": "r²SCAN", "program": "dft", "energy_above_hull_meV_per_atom": 0, "magnetic_order": "ferromagnetic"}, "notes_on_the_results": {"notes": ["Because of the f moments of Cm, none of the figures below is given as a value.", "An oxide or a halide without a gap is often a false metal, whose couplings can be far from the real crystal's.", "In this calculation it is a metal. Its spins are Cm 6.00 μB, with what they induce around them. The moment on O (0.19 μB) counts as induced, and not as a spin. Spin–orbit coupling is left out, and the functional describes the f moments of Cm badly, so what follows may be far from the truth.", "The chief couplings in meV, each with the first atom's number of such neighbours: Cm–Cm +8.9 (12 at 3.83 Å), +2.3 (6 at 5.42 Å), +0.33 (24 at 6.64 Å).", "All of one atom's couplings add up to: Cm +133 meV. The model fades them out between 7 and 14 Å, and each sum is of the faded ones, though the chief couplings are given whole.", "In the model this order is stable against every small turn, so no spiral, canting or other order lies lower.", "In a classical Monte Carlo (UppASD) it orders at 435 K, against 513 K in mean field. The Curie–Weiss temperature is +513 K.", "Magnons, by UppASD's linear spin-wave theory without anisotropy: their band is 54 meV wide, and the stiffness D of ħω = Dq² is 146 meV Å². That is an exchange stiffness A of 8.8 pJ/m. The higher magnons would be broadened by the electrons' spin flips.", "The remaining notes are on the crystal's structure and ground state.", "r²SCAN puts the filled 5f levels of curium too high and the empty ones too low, which can close a gap, and then makes its magnetic order unreliable. Such salts are usually insulators, so the real crystal may well have a gap."]}, "run_times": {"this_property": ["r²SCAN single point (3 atoms, 7×7×7 k-mesh, spin-polarised, light settings): 3 s on 4 vCPUs (AMD EPYC).", "r²SCAN single point with exchange couplings (3 atoms, 13×13×13 k-mesh, spin-polarised): 98 s on 16 vCPUs (AMD EPYC).", "UppASD, classical Heisenberg Monte Carlo temperature scan with the model's ground state and spin waves (1 spin and 160 couplings per cell, supercells of some thousands of spins): 17 s on 16 vCPUs (Intel Xeon).", "Together these used 31 vCPU-minutes."]}}